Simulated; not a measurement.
{"material": "amorphous Zr₀.₆Zn₀.₄O₁.₆ on 4H-SiC", "family": "amorphous insulators on GaN and silicon carbide", "design": {"channel": "4H-SiC", "host": "Zr", "guest": "Zn", "share": 0.4, "nitrogen": 0}, "what": "one periodic stack of amorphous Zr₀.₆Zn₀.₄O₁.₆ and 4H-SiC(0001), with two interfaces", "formula": "Zn16Zr24C120H24O76Si120", "method": "Quenched from the melt with the learned potential PET-MAD, and partly relaxed in r²SCAN with the channel's inner planes held. The barriers use this stack's line-up, HSE06 edges for the channel, and dielectric-dependent PBE0 edges for the vibrating glass. The channel is two mirrored halves, whose backs are capped with hydrogen and face each other across a gap.", "check_against_measurements": {"summary": "Barriers for holes were compared with 18 photoemission values from three groups, mostly of simple oxides on GaN. A change of insulator within one group's values was 0.63 eV off, against 1.03 eV for predicting no change, but among the metal oxides alone it was hardly better than predicting no change. Barriers for electrons failed the same check (1.6 eV off, no better than no change), and oxynitrides, the interface's own dipole and the other properties are unchecked.", "properties": {"barrier for holes": {"bar": "missed, with an error in a change of 0.63 eV, where 0.5 was allowed and predicting no change gives 1.03", "least_change_taken_as_resolved": "0.65 eV"}}, "failed": {"barrier for electrons": "an error in a change of 1.63 eV, against a bar of 0.50 and 1.60 for predicting no change"}}, "known_limit": "Against 12 measured cases on GaN and SiC, ten of this method's conduction edges were within about 0.8 eV, as often high as low. MgO's was about 3 eV too low, and that of an oxide of Al and Ti 1.5 eV too high. So a change in the barrier for electrons between insulators was no better than predicting none.", "caveats": ["By our own rule, a cell is partly crystallised if its cations' strongest Bragg peak is over half a perfect crystal's. Glassy ones have 0.15 to 0.4 of it, and some lie between.", "The hybrid's gaps of these glasses can miss those of real films by about 2 eV either way. Silica's is 9.9 eV against a measured 8.9 (Afanas'ev and Stesmans, 2000), and MgO's barriers on GaN are 2.3 eV for holes and 0.1 for electrons, against a measured 1.2 and 2.8 (Supardan and colleagues, 2019)."], "quench_ps": 13.8, "partly_crystallised": false, "strongest_bragg_peak_of_the_cations": 0.268, "barriers_ev": {"electrons": 0.383, "holes": 1.766}, "r2scan_gap_at_one_k_point_ev": 2.687, "largest_force_left_ev_angstrom": 0.057, "structure_from_learned_potential": {"lattice_angstrom": [[9.228, 5.328, 0.0], [-9.228, 5.328, 0.0], [0.0, 0.0, 43.862]], "sites_fractional": [["Si", 0.0007, 0.5061, 0.6256], ["Si", 0.165, 0.8393, 0.6272], ["Si", 0.9975, 0.0097, 0.6264], ["Si", 0.1686, 0.3388, 0.6242], ["Si", 0.3353, 0.6722, 0.626], ["Si", 0.3337, 0.1725, 0.6247], ["Si", 0.5012, 0.5021, 0.6253], ["Si", 0.665, 0.8373, 0.6243], ["Si", 0.4994, 0.0019, 0.6242], ["Si", 0.6674, 0.336, 0.6258], ["Si", 0.8368, 0.6743, 0.6256], ["Si", 0.8283, 0.1696, 0.6233], ["C", 0.1681, 0.6728, 0.612], ["C", 0.3316, 0.0031, 0.6116], ["C", 0.1665, 0.1713, 0.6107], ["C", 0.3354, 0.5052, 0.6112], ["C", 0.4983, 0.8352, 0.6101], ["C", 0.5012, 0.3368, 0.6107], ["C", 0.6672, 0.6693, 0.6113], ["C", 0.8316, 0.0034, 0.61], ["C", 0.6633, 0.1694, 0.6097], ["C", 0.834, 0.5045, 0.6113], ["C", 0.0014, 0.8417, 0.6118], ["C", 0.0007, 0.3381, 0.6109], ["Si", 0.167, 0.6681, 0.5681], ["Si", 0.3325, 0.0002, 0.5679], ["Si", 0.1663, 0.1671, 0.5675], ["Si", 0.3338, 0.5011, 0.5676], ["Si", 0.4995, 0.8334, 0.5673], ["Si", 0.5004, 0.3339, 0.5676], ["Si", 0.6668, 0.6667, 0.5678], ["Si", 0.8331, 0.0002, 0.5673], ["Si", 0.6658, 0.1671, 0.5671], ["Si", 0.8333, 0.5007, 0.5679], ["Si", 0.0005, 0.835, 0.5681], ["Si", 0.0002, 0.3343, 0.5675], ["C", 0.1667, 0.5, 0.5532], ["C", 0.3333, 0.8333, 0.5532], ["C", 0.1667, 1.0, 0.5532], ["C", 0.3333, 0.3333, 0.5532], ["C", 0.5, 0.6667, 0.5532], ["C", 0.5, 0.1667, 0.5532], ["C", 0.6667, 0.5, 0.5532], ["C", 0.8333, 0.8333, 0.5532], ["C", 0.6667, 1.0, 0.5532], ["C", 0.8333, 0.3333, 0.5532], ["C", 0.0, 0.6667, 0.5532], ["C", 0.0, 0.1667, 0.5532], ["Si", 0.1667, 0.5, 0.51], ["Si", 0.3333, 0.8333, 0.51], ["Si", 0.1667, 1.0, 0.51], ["Si", 0.3333, 0.3333, 0.51], ["Si", 0.5, 0.6667, 0.51], ["Si", 0.5, 0.1667, 0.51], ["Si", 0.6667, 0.5, 0.51], ["Si", 0.8333, 0.8333, 0.51], ["Si", 0.6667, 1.0, 0.51], ["Si", 0.8333, 0.3333, 0.51], ["Si", 0.0, 0.6667, 0.51], ["Si", 0.0, 0.1667, 0.51], ["C", 0.1667, 0.6667, 0.4956], ["C", 0.3333, 0.0, 0.4956], ["C", 0.1667, 0.1667, 0.4956], ["C", 0.3333, 0.5, 0.4956], ["C", 0.5, 0.8333, 0.4956], ["C", 0.5, 0.3333, 0.4956], ["C", 0.6667, 0.6667, 0.4956], ["C", 0.8333, 0.0, 0.4956], ["C", 0.6667, 0.1667, 0.4956], ["C", 0.8333, 0.5, 0.4956], ["C", 0.0, 0.8333, 0.4956], ["C", 0.0, 0.3333, 0.4956], ["Si", 0.1667, 0.6667, 0.4526], ["Si", 0.3333, 0.0, 0.4526], ["Si", 0.1667, 0.1667, 0.4526], ["Si", 0.3333, 0.5, 0.4526], ["Si", 0.5, 0.8333, 0.4526], ["Si", 0.5, 0.3333, 0.4526], ["Si", 0.6667, 0.6667, 0.4526], ["Si", 0.8333, 0.0, 0.4526], ["Si", 0.6667, 0.1667, 0.4526], ["Si", 0.8333, 0.5, 0.4526], ["Si", 0.0, 0.8333, 0.4526], ["Si", 0.0, 0.3333, 0.4526], ["C", 1.0, 0.5, 0.4383], ["C", 0.1667, 0.8333, 0.4383], ["C", 0.0, 0.0, 0.4383], ["C", 0.1667, 0.3333, 0.4383], ["C", 0.3333, 0.6667, 0.4383], ["C", 0.3333, 0.1667, 0.4383], ["C", 0.5, 0.5, 0.4383], ["C", 0.6667, 0.8333, 0.4383], ["C", 0.5, 1.0, 0.4383], ["C", 0.6667, 0.3333, 0.4383], ["C", 0.8333, 0.6667, 0.4383], ["C", 0.8333, 0.1667, 0.4383], ["Si", 1.0, 0.5, 0.3952], ["Si", 0.1667, 0.8333, 0.3952], ["Si", 0.0, 0.0, 0.3952], ["Si", 0.1667, 0.3333, 0.3952], ["Si", 0.3333, 0.6667, 0.3952], ["Si", 0.3333, 0.1667, 0.3952], ["Si", 0.5, 0.5, 0.3952], ["Si", 0.6667, 0.8333, 0.3952], ["Si", 0.5, 1.0, 0.3952], ["Si", 0.6667, 0.3333, 0.3952], ["Si", 0.8333, 0.6667, 0.3952], ["Si", 0.8333, 0.1667, 0.3952], ["C", 0.1667, 0.6667, 0.3808], ["C", 0.3333, 0.0, 0.3808], ["C", 0.1667, 0.1667, 0.3808], ["C", 0.3333, 0.5, 0.3808], ["C", 0.5, 0.8333, 0.3808], ["C", 0.5, 0.3333, 0.3808], ["C", 0.6667, 0.6667, 0.3808], ["C", 0.8333, 0.0, 0.3808], ["C", 0.6667, 0.1667, 0.3808], ["C", 0.8333, 0.5, 0.3808], ["C", 0.0, 0.8333, 0.3808], ["C", 0.0, 0.3333, 0.3808], ["H", 0.1667, 0.6667, 0.3564], ["H", 0.3333, 0.0, 0.3564], ["H", 0.1667, 0.1667, 0.3564], ["H", 0.3333, 0.5, 0.3564], ["H", 0.5, 0.8333, 0.3564], ["H", 0.5, 0.3333, 0.3564], ["H", 0.6667, 0.6667, 0.3564], ["H", 0.8333, 0.0, 0.3564], ["H", 0.6667, 0.1667, 0.3564], ["H", 0.8333, 0.5, 0.3564], ["H", 0.0, 0.8333, 0.3564], ["H", 0.0, 0.3333, 0.3564], ["Si", 0.0008, 0.5, 0.0002], ["Si", 0.1689, 0.8316, 0.0003], ["Si", 0.0009, 0.9978, 0.9998], ["Si", 0.167, 0.3333, 0.9996], ["Si", 0.3348, 0.6643, 0.9997], ["Si", 0.3404, 0.1671, 0.9985], ["Si", 0.4994, 0.4973, 0.0004], ["Si", 0.6662, 0.8304, 0.001], ["Si", 0.504, 0.0003, 0.9986], ["Si", 0.6688, 0.3361, 0.0011], ["Si", 0.8349, 0.6665, 0.0013], ["Si", 0.8338, 0.1641, 0.0013], ["C", 0.1683, 0.6652, 0.014], ["C", 0.3363, 0.9992, 0.0134], ["C", 0.1702, 0.1665, 0.0127], ["C", 0.3333, 0.4989, 0.0145], ["C", 0.4997, 0.8327, 0.0138], ["C", 0.501, 0.3323, 0.0147], ["C", 0.6667, 0.6644, 0.0147], ["C", 0.8343, 0.9975, 0.0147], ["C", 0.6671, 0.1667, 0.0142], ["C", 0.836, 0.5005, 0.0148], ["C", 0.0027, 0.8328, 0.0146], ["C", 0.001, 0.3334, 0.0144], ["Si", 0.167, 0.6664, 0.0573], ["Si", 0.334, 0.0001, 0.0569], ["Si", 0.1676, 0.1668, 0.0567], ["Si", 0.3332, 0.4998, 0.0574], ["Si", 0.4996, 0.8334, 0.0572], ["Si", 0.4996, 0.3328, 0.0575], ["Si", 0.6665, 0.6662, 0.0576], ["Si", 0.8337, 0.9994, 0.0576], ["Si", 0.6662, 0.1664, 0.0574], ["Si", 0.8339, 0.5, 0.0577], ["Si", 0.0006, 0.8335, 0.0575], ["Si", 0.0004, 0.3337, 0.0574], ["C", 0.1667, 0.5, 0.0716], ["C", 0.3333, 0.8333, 0.0716], ["C", 0.1667, 1.0, 0.0716], ["C", 0.3333, 0.3333, 0.0716], ["C", 0.5, 0.6667, 0.0716], ["C", 0.5, 0.1667, 0.0716], ["C", 0.6667, 0.5, 0.0716], ["C", 0.8333, 0.8333, 0.0716], ["C", 0.6667, 1.0, 0.0716], ["C", 0.8333, 0.3333, 0.0716], ["C", 0.0, 0.6667, 0.0716], ["C", 0.0, 0.1667, 0.0716], ["Si", 0.1667, 0.5, 0.1148], ["Si", 0.3333, 0.8333, 0.1148], ["Si", 0.1667, 1.0, 0.1148], ["Si", 0.3333, 0.3333, 0.1148], ["Si", 0.5, 0.6667, 0.1148], ["Si", 0.5, 0.1667, 0.1148], ["Si", 0.6667, 0.5, 0.1148], ["Si", 0.8333, 0.8333, 0.1148], ["Si", 0.6667, 1.0, 0.1148], ["Si", 0.8333, 0.3333, 0.1148], ["Si", 0.0, 0.6667, 0.1148], ["Si", 0.0, 0.1667, 0.1148], ["C", 0.1667, 0.6667, 0.1292], ["C", 0.3333, 0.0, 0.1292], ["C", 0.1667, 0.1667, 0.1292], ["C", 0.3333, 0.5, 0.1292], ["C", 0.5, 0.8333, 0.1292], ["C", 0.5, 0.3333, 0.1292], ["C", 0.6667, 0.6667, 0.1292], ["C", 0.8333, 0.0, 0.1292], ["C", 0.6667, 0.1667, 0.1292], ["C", 0.8333, 0.5, 0.1292], ["C", 0.0, 0.8333, 0.1292], ["C", 0.0, 0.3333, 0.1292], ["Si", 0.1667, 0.6667, 0.1722], ["Si", 0.3333, 0.0, 0.1722], ["Si", 0.1667, 0.1667, 0.1722], ["Si", 0.3333, 0.5, 0.1722], ["Si", 0.5, 0.8333, 0.1722], ["Si", 0.5, 0.3333, 0.1722], ["Si", 0.6667, 0.6667, 0.1722], ["Si", 0.8333, 0.0, 0.1722], ["Si", 0.6667, 0.1667, 0.1722], ["Si", 0.8333, 0.5, 0.1722], ["Si", 0.0, 0.8333, 0.1722], ["Si", 0.0, 0.3333, 0.1722], ["C", 1.0, 0.5, 0.1864], ["C", 0.1667, 0.8333, 0.1864], ["C", 0.0, 0.0, 0.1864], ["C", 0.1667, 0.3333, 0.1864], ["C", 0.3333, 0.6667, 0.1864], ["C", 0.3333, 0.1667, 0.1864], ["C", 0.5, 0.5, 0.1864], ["C", 0.6667, 0.8333, 0.1864], ["C", 0.5, 1.0, 0.1864], ["C", 0.6667, 0.3333, 0.1864], ["C", 0.8333, 0.6667, 0.1864], ["C", 0.8333, 0.1667, 0.1864], ["Si", 1.0, 0.5, 0.2296], ["Si", 0.1667, 0.8333, 0.2296], ["Si", 0.0, 0.0, 0.2296], ["Si", 0.1667, 0.3333, 0.2296], ["Si", 0.3333, 0.6667, 0.2296], ["Si", 0.3333, 0.1667, 0.2296], ["Si", 0.5, 0.5, 0.2296], ["Si", 0.6667, 0.8333, 0.2296], ["Si", 0.5, 1.0, 0.2296], ["Si", 0.6667, 0.3333, 0.2296], ["Si", 0.8333, 0.6667, 0.2296], ["Si", 0.8333, 0.1667, 0.2296], ["C", 0.1667, 0.6667, 0.244], ["C", 0.3333, 0.0, 0.244], ["C", 0.1667, 0.1667, 0.244], ["C", 0.3333, 0.5, 0.244], ["C", 0.5, 0.8333, 0.244], ["C", 0.5, 0.3333, 0.244], ["C", 0.6667, 0.6667, 0.244], ["C", 0.8333, 0.0, 0.244], ["C", 0.6667, 0.1667, 0.244], ["C", 0.8333, 0.5, 0.244], ["C", 0.0, 0.8333, 0.244], ["C", 0.0, 0.3333, 0.244], ["H", 0.1667, 0.6667, 0.2684], ["H", 0.3333, 0.0, 0.2684], ["H", 0.1667, 0.1667, 0.2684], ["H", 0.3333, 0.5, 0.2684], ["H", 0.5, 0.8333, 0.2684], ["H", 0.5, 0.3333, 0.2684], ["H", 0.6667, 0.6667, 0.2684], ["H", 0.8333, 0.0, 0.2684], ["H", 0.6667, 0.1667, 0.2684], ["H", 0.8333, 0.5, 0.2684], ["H", 0.0, 0.8333, 0.2684], ["H", 0.0, 0.3333, 0.2684], ["Zr", 0.5695, 0.9183, 0.813], ["O", 0.5142, 0.7185, 0.7963], ["O", 0.3562, 0.1614, 0.9609], ["O", 0.4965, 0.49, 0.6633], ["Zn", 0.4761, 0.1578, 0.8103], ["Zr", 0.5947, 0.4221, 0.8599], ["O", 0.3644, 0.8, 0.8359], ["O", 0.5193, 0.0072, 0.9607], ["Zr", 0.9263, 0.4455, 0.8212], ["O", 0.3326, 0.1814, 0.6623], ["O", 0.4901, 0.6565, 0.9103], ["O", 0.6012, 0.7022, 0.7118], ["O", 0.2334, 0.4221, 0.721], ["O", 0.9487, 0.9153, 0.7957], ["Zn", 0.179, 0.0067, 0.9429], ["O", 0.6714, 0.2604, 0.726], ["O", 0.2849, 0.1679, 0.7199], ["O", 0.4988, 0.4269, 0.7308], ["O", 0.1605, 0.8462, 0.6656], ["Zr", 0.1789, 0.6784, 0.9312], ["O", 0.8048, 0.3332, 0.9182], ["O", 0.1718, 0.8261, 0.9624], ["O", 0.1168, 0.5397, 0.8449], ["O", 0.88, 0.1983, 0.7683], ["Zr", 0.4283, 0.9598, 0.8708], ["O", 0.344, 0.5123, 0.8499], ["O", 0.8857, 0.459, 0.7752], ["Zn", 0.9868, 0.2021, 0.6818], ["O", 0.4955, 0.9941, 0.6617], ["Zn", 0.836, 0.8411, 0.9382], ["Zr", 0.3005, 0.5713, 0.8091], ["O", 0.3921, 0.1056, 0.8982], ["O", 0.9477, 0.3121, 0.7113], ["O", 0.5277, 0.9903, 0.7746], ["O", 0.1295, 0.8535, 0.7402], ["O", 0.6606, 0.8248, 0.964], ["Zn", 0.8124, 0.915, 0.6912], ["O", 0.9098, 0.9271, 0.8608], ["O", 0.7433, 0.3914, 0.8431], ["O", 0.1616, 0.486, 0.912], ["O", 0.3977, 0.9385, 0.7139], ["O", 0.6693, 0.3493, 0.9639], ["Zr", 0.806, 0.5252, 0.9289], ["Zn", 0.7974, 0.7222, 0.8091], ["Zn", 0.1662, 0.749, 0.8263], ["O", 0.4151, 0.2503, 0.8451], ["O", 0.0972, 0.3968, 0.7949], ["Zn", 0.3243, 0.0269, 0.687], ["O", 0.1623, 0.3428, 0.962], ["O", 0.3592, 0.4505, 0.7797], ["O", 0.7023, 0.6208, 0.7713], ["O", 0.4096, 0.7308, 0.7395], ["O", 0.925, 0.2646, 0.8418], ["O", 0.5409, 0.3099, 0.7815], ["Zr", 0.5011, 0.8248, 0.6969], ["O", 0.2067, 0.9419, 0.8498], ["Zr", 0.9775, 0.1571, 0.8018], ["Zr", 0.5602, 0.193, 0.9285], ["Zr", 0.7035, 0.4348, 0.7523], ["O", 0.7657, 0.9407, 0.9121], ["Zr", 0.2346, 0.1343, 0.8735], ["O", 0.2108, 0.6854, 0.7864], ["O", 0.3059, 0.0423, 0.784], ["O", 0.0079, 0.5179, 0.6632], ["O", 0.8389, 0.1637, 0.9645], ["O", 0.3325, 0.659, 0.9615], ["O", 0.7802, 0.0069, 0.8207], ["O", 0.2812, 0.3201, 0.8978], ["O", 0.3421, 0.6759, 0.6642], ["Zr", 0.3365, 0.3434, 0.694], ["Zn", 0.1392, 0.9783, 0.8093], ["O", 0.6549, 0.8366, 0.6612], ["Zr", 0.3471, 0.4734, 0.9311], ["Zn", 0.6504, 0.1473, 0.6862], ["Zr", 0.011, 0.7369, 0.7025], ["O", 0.7981, 0.6881, 0.9049], ["O", 0.1269, 0.1564, 0.7723], ["Zn", 0.5314, 0.6742, 0.8656], ["O", 0.8333, 0.6653, 0.964], ["O", 0.0014, 0.5047, 0.9618], ["Zn", 0.6754, 0.599, 0.6885], ["O", 0.5913, 0.8798, 0.865], ["O", 0.6056, 0.3949, 0.9062], ["Zr", 0.0483, 0.4217, 0.7481], ["O", 0.5608, 0.085, 0.8376], ["O", 0.4835, 0.4863, 0.9636], ["O", 0.9902, 0.0322, 0.6635], ["O", 0.6919, 0.9993, 0.7111], ["Zr", 0.5649, 0.8676, 0.927], ["O", 0.0017, 0.9876, 0.9627], ["O", 0.6698, 0.3308, 0.6631], ["Zr", 0.8131, 0.0389, 0.8695], ["Zr", 0.9651, 0.3059, 0.9338], ["Zr", 0.3114, 0.8551, 0.7548], ["Zn", 0.8409, 0.4043, 0.6906], ["Zr", 0.1332, 0.3739, 0.8667], ["O", 0.9803, 0.2083, 0.8965], ["Zr", 0.9643, 0.7864, 0.8755], ["O", 0.1005, 0.6068, 0.7225], ["O", 0.8138, 0.5544, 0.7137], ["O", 0.8184, 0.1742, 0.6601], ["Zr", 0.3408, 0.2549, 0.7622], ["O", 0.8472, 0.6876, 0.6629], ["O", 0.13, 0.1998, 0.8426], ["Zn", 0.019, 0.9521, 0.7522], ["O", 0.1766, 0.3453, 0.6625], ["O", 0.6636, 0.6234, 0.8447], ["O", 0.3512, 0.8143, 0.9076], ["O", 0.0083, 0.644, 0.9063], ["Zn", 0.6969, 0.111, 0.7471], ["O", 0.9596, 0.6738, 0.8338], ["O", 0.9212, 0.8594, 0.7158], ["Zn", 0.1737, 0.5318, 0.6882], ["O", 0.1009, 0.9608, 0.9031], ["O", 0.6046, 0.0607, 0.9033], ["Zr", 0.5216, 0.6195, 0.7536]]}, "structure_after_r2scan": {"lattice_angstrom": [[9.228, 5.328, 0.0], [-9.228, 5.328, 0.0], [0.0, 0.0, 43.862]], "sites_fractional": [["Si", 0.0003, 0.5045, 0.6254], ["Si", 0.1643, 0.8372, 0.6268], ["Si", 0.9964, 0.007, 0.6261], ["Si", 0.1678, 0.3363, 0.6241], ["Si", 0.3345, 0.6699, 0.6256], ["Si", 0.3331, 0.1701, 0.6243], ["Si", 0.5002, 0.4997, 0.6249], ["Si", 0.6642, 0.8353, 0.624], ["Si", 0.4988, 0.9998, 0.624], ["Si", 0.6665, 0.334, 0.6255], ["Si", 0.8359, 0.6718, 0.6253], ["Si", 0.828, 0.1685, 0.6232], ["C", 0.1675, 0.6711, 0.6118], ["C", 0.3313, 0.0013, 0.6114], ["C", 0.1658, 0.1691, 0.6106], ["C", 0.3344, 0.5031, 0.6111], ["C", 0.4978, 0.8336, 0.6099], ["C", 0.5005, 0.3349, 0.6105], ["C", 0.6665, 0.6676, 0.6112], ["C", 0.8308, 0.002, 0.61], ["C", 0.6629, 0.1677, 0.6096], ["C", 0.8334, 0.5028, 0.6111], ["C", 0.0006, 0.8396, 0.6116], ["C", 0.0003, 0.3366, 0.6109], ["Si", 0.1669, 0.6678, 0.568], ["Si", 0.3325, 0.9998, 0.5678], ["Si", 0.1661, 0.1666, 0.5675], ["Si", 0.3337, 0.5006, 0.5676], ["Si", 0.4993, 0.8331, 0.5672], ["Si", 0.5004, 0.3335, 0.5675], ["Si", 0.6666, 0.6664, 0.5677], ["Si", 0.8329, 1.0, 0.5673], ["Si", 0.6656, 0.1667, 0.5671], ["Si", 0.8332, 0.5003, 0.5679], ["Si", 0.0003, 0.8347, 0.5681], ["Si", 0.0002, 0.334, 0.5676], ["C", 0.1667, 0.5, 0.5532], ["C", 0.3333, 0.8333, 0.5532], ["C", 0.1667, 1.0, 0.5532], ["C", 0.3333, 0.3333, 0.5532], ["C", 0.5, 0.6667, 0.5532], ["C", 0.5, 0.1667, 0.5532], ["C", 0.6667, 0.5, 0.5532], ["C", 0.8333, 0.8333, 0.5532], ["C", 0.6667, 1.0, 0.5532], ["C", 0.8333, 0.3333, 0.5532], ["C", 0.0, 0.6667, 0.5532], ["C", 0.0, 0.1667, 0.5532], ["Si", 0.1667, 0.5, 0.51], ["Si", 0.3333, 0.8333, 0.51], ["Si", 0.1667, 1.0, 0.51], ["Si", 0.3333, 0.3333, 0.51], ["Si", 0.5, 0.6667, 0.51], ["Si", 0.5, 0.1667, 0.51], ["Si", 0.6667, 0.5, 0.51], ["Si", 0.8333, 0.8333, 0.51], ["Si", 0.6667, 1.0, 0.51], ["Si", 0.8333, 0.3333, 0.51], ["Si", 0.0, 0.6667, 0.51], ["Si", 0.0, 0.1667, 0.51], ["C", 0.1667, 0.6667, 0.4956], ["C", 0.3333, 0.0, 0.4956], ["C", 0.1667, 0.1667, 0.4956], ["C", 0.3333, 0.5, 0.4956], ["C", 0.5, 0.8333, 0.4956], ["C", 0.5, 0.3333, 0.4956], ["C", 0.6667, 0.6667, 0.4956], ["C", 0.8333, 0.0, 0.4956], ["C", 0.6667, 0.1667, 0.4956], ["C", 0.8333, 0.5, 0.4956], ["C", 0.0, 0.8333, 0.4956], ["C", 0.0, 0.3333, 0.4956], ["Si", 0.1667, 0.6667, 0.4526], ["Si", 0.3333, 0.0, 0.4526], ["Si", 0.1667, 0.1667, 0.4526], ["Si", 0.3333, 0.5, 0.4526], ["Si", 0.5, 0.8333, 0.4526], ["Si", 0.5, 0.3333, 0.4526], ["Si", 0.6667, 0.6667, 0.4526], ["Si", 0.8333, 0.0, 0.4526], ["Si", 0.6667, 0.1667, 0.4526], ["Si", 0.8333, 0.5, 0.4526], ["Si", 0.0, 0.8333, 0.4526], ["Si", 0.0, 0.3333, 0.4526], ["C", 1.0, 0.5, 0.4383], ["C", 0.1667, 0.8333, 0.4383], ["C", 0.0, 0.0, 0.4383], ["C", 0.1667, 0.3333, 0.4383], ["C", 0.3333, 0.6667, 0.4383], ["C", 0.3333, 0.1667, 0.4383], ["C", 0.5, 0.5, 0.4383], ["C", 0.6667, 0.8333, 0.4383], ["C", 0.5, 1.0, 0.4383], ["C", 0.6667, 0.3333, 0.4383], ["C", 0.8333, 0.6667, 0.4383], ["C", 0.8333, 0.1667, 0.4383], ["Si", 1.0, 0.5, 0.3952], ["Si", 0.1667, 0.8333, 0.3952], ["Si", 0.0, 0.0, 0.3952], ["Si", 0.1667, 0.3333, 0.3952], ["Si", 0.3333, 0.6667, 0.3952], ["Si", 0.3333, 0.1667, 0.3952], ["Si", 0.5, 0.5, 0.3952], ["Si", 0.6667, 0.8333, 0.3952], ["Si", 0.5, 1.0, 0.3952], ["Si", 0.6667, 0.3333, 0.3952], ["Si", 0.8333, 0.6667, 0.3952], ["Si", 0.8333, 0.1667, 0.3952], ["C", 0.1667, 0.6667, 0.3808], ["C", 0.3333, 0.0, 0.3808], ["C", 0.1667, 0.1667, 0.3808], ["C", 0.3333, 0.5, 0.3808], ["C", 0.5, 0.8333, 0.3808], ["C", 0.5, 0.3333, 0.3808], ["C", 0.6667, 0.6667, 0.3808], ["C", 0.8333, 0.0, 0.3808], ["C", 0.6667, 0.1667, 0.3808], ["C", 0.8333, 0.5, 0.3808], ["C", 0.0, 0.8333, 0.3808], ["C", 0.0, 0.3333, 0.3808], ["H", 0.1667, 0.6667, 0.3564], ["H", 0.3333, 0.0, 0.3564], ["H", 0.1667, 0.1667, 0.3564], ["H", 0.3333, 0.5, 0.3564], ["H", 0.5, 0.8333, 0.3564], ["H", 0.5, 0.3333, 0.3564], ["H", 0.6667, 0.6667, 0.3564], ["H", 0.8333, 0.0, 0.3564], ["H", 0.6667, 0.1667, 0.3564], ["H", 0.8333, 0.5, 0.3564], ["H", 0.0, 0.8333, 0.3564], ["H", 0.0, 0.3333, 0.3564], ["Si", 0.9993, 0.4975, 0.9999], ["Si", 0.1675, 0.8295, 1.0], ["Si", 0.9995, 0.9959, 0.9995], ["Si", 0.166, 0.3311, 0.9996], ["Si", 0.3346, 0.6628, 0.9996], ["Si", 0.339, 0.165, 0.9981], ["Si", 0.4987, 0.4955, 0.0003], ["Si", 0.6654, 0.8288, 0.0012], ["Si", 0.5026, 0.9984, 0.9986], ["Si", 0.6675, 0.3338, 0.0006], ["Si", 0.8334, 0.6644, 0.001], ["Si", 0.8324, 0.1618, 0.0011], ["C", 0.1675, 0.6632, 0.0137], ["C", 0.3349, 0.9973, 0.0133], ["C", 0.169, 0.1646, 0.0125], ["C", 0.3326, 0.4973, 0.0143], ["C", 0.4991, 0.8312, 0.0138], ["C", 0.5002, 0.3306, 0.0144], ["C", 0.6659, 0.6628, 0.0146], ["C", 0.8335, 0.9961, 0.0146], ["C", 0.6664, 0.1652, 0.014], ["C", 0.8347, 0.4986, 0.0145], ["C", 0.0015, 0.831, 0.0143], ["C", 0.9998, 0.3313, 0.0142], ["Si", 0.1668, 0.6659, 0.0572], ["Si", 0.3338, 0.9997, 0.0568], ["Si", 0.1674, 0.1663, 0.0566], ["Si", 0.333, 0.4995, 0.0573], ["Si", 0.4994, 0.8331, 0.0572], ["Si", 0.4995, 0.3324, 0.0573], ["Si", 0.6663, 0.6657, 0.0575], ["Si", 0.8335, 0.9992, 0.0575], ["Si", 0.666, 0.1661, 0.0572], ["Si", 0.8336, 0.4996, 0.0575], ["Si", 0.0003, 0.833, 0.0573], ["Si", 0.0001, 0.3333, 0.0573], ["C", 0.1667, 0.5, 0.0716], ["C", 0.3333, 0.8333, 0.0716], ["C", 0.1667, 1.0, 0.0716], ["C", 0.3333, 0.3333, 0.0716], ["C", 0.5, 0.6667, 0.0716], ["C", 0.5, 0.1667, 0.0716], ["C", 0.6667, 0.5, 0.0716], ["C", 0.8333, 0.8333, 0.0716], ["C", 0.6667, 1.0, 0.0716], ["C", 0.8333, 0.3333, 0.0716], ["C", 0.0, 0.6667, 0.0716], ["C", 0.0, 0.1667, 0.0716], ["Si", 0.1667, 0.5, 0.1148], ["Si", 0.3333, 0.8333, 0.1148], ["Si", 0.1667, 1.0, 0.1148], ["Si", 0.3333, 0.3333, 0.1148], ["Si", 0.5, 0.6667, 0.1148], ["Si", 0.5, 0.1667, 0.1148], ["Si", 0.6667, 0.5, 0.1148], ["Si", 0.8333, 0.8333, 0.1148], ["Si", 0.6667, 1.0, 0.1148], ["Si", 0.8333, 0.3333, 0.1148], ["Si", 0.0, 0.6667, 0.1148], ["Si", 0.0, 0.1667, 0.1148], ["C", 0.1667, 0.6667, 0.1292], ["C", 0.3333, 0.0, 0.1292], ["C", 0.1667, 0.1667, 0.1292], ["C", 0.3333, 0.5, 0.1292], ["C", 0.5, 0.8333, 0.1292], ["C", 0.5, 0.3333, 0.1292], ["C", 0.6667, 0.6667, 0.1292], ["C", 0.8333, 0.0, 0.1292], ["C", 0.6667, 0.1667, 0.1292], ["C", 0.8333, 0.5, 0.1292], ["C", 0.0, 0.8333, 0.1292], ["C", 0.0, 0.3333, 0.1292], ["Si", 0.1667, 0.6667, 0.1722], ["Si", 0.3333, 0.0, 0.1722], ["Si", 0.1667, 0.1667, 0.1722], ["Si", 0.3333, 0.5, 0.1722], ["Si", 0.5, 0.8333, 0.1722], ["Si", 0.5, 0.3333, 0.1722], ["Si", 0.6667, 0.6667, 0.1722], ["Si", 0.8333, 0.0, 0.1722], ["Si", 0.6667, 0.1667, 0.1722], ["Si", 0.8333, 0.5, 0.1722], ["Si", 0.0, 0.8333, 0.1722], ["Si", 0.0, 0.3333, 0.1722], ["C", 1.0, 0.5, 0.1864], ["C", 0.1667, 0.8333, 0.1864], ["C", 0.0, 0.0, 0.1864], ["C", 0.1667, 0.3333, 0.1864], ["C", 0.3333, 0.6667, 0.1864], ["C", 0.3333, 0.1667, 0.1864], ["C", 0.5, 0.5, 0.1864], ["C", 0.6667, 0.8333, 0.1864], ["C", 0.5, 1.0, 0.1864], ["C", 0.6667, 0.3333, 0.1864], ["C", 0.8333, 0.6667, 0.1864], ["C", 0.8333, 0.1667, 0.1864], ["Si", 1.0, 0.5, 0.2296], ["Si", 0.1667, 0.8333, 0.2296], ["Si", 0.0, 0.0, 0.2296], ["Si", 0.1667, 0.3333, 0.2296], ["Si", 0.3333, 0.6667, 0.2296], ["Si", 0.3333, 0.1667, 0.2296], ["Si", 0.5, 0.5, 0.2296], ["Si", 0.6667, 0.8333, 0.2296], ["Si", 0.5, 1.0, 0.2296], ["Si", 0.6667, 0.3333, 0.2296], ["Si", 0.8333, 0.6667, 0.2296], ["Si", 0.8333, 0.1667, 0.2296], ["C", 0.1667, 0.6667, 0.244], ["C", 0.3333, 0.0, 0.244], ["C", 0.1667, 0.1667, 0.244], ["C", 0.3333, 0.5, 0.244], ["C", 0.5, 0.8333, 0.244], ["C", 0.5, 0.3333, 0.244], ["C", 0.6667, 0.6667, 0.244], ["C", 0.8333, 0.0, 0.244], ["C", 0.6667, 0.1667, 0.244], ["C", 0.8333, 0.5, 0.244], ["C", 0.0, 0.8333, 0.244], ["C", 0.0, 0.3333, 0.244], ["H", 0.1667, 0.6667, 0.2684], ["H", 0.3333, 0.0, 0.2684], ["H", 0.1667, 0.1667, 0.2684], ["H", 0.3333, 0.5, 0.2684], ["H", 0.5, 0.8333, 0.2684], ["H", 0.5, 0.3333, 0.2684], ["H", 0.6667, 0.6667, 0.2684], ["H", 0.8333, 0.0, 0.2684], ["H", 0.6667, 0.1667, 0.2684], ["H", 0.8333, 0.5, 0.2684], ["H", 0.0, 0.8333, 0.2684], ["H", 0.0, 0.3333, 0.2684], ["Zr", 0.5703, 0.9082, 0.8128], ["O", 0.5129, 0.7093, 0.7951], ["O", 0.3533, 0.1586, 0.9604], ["O", 0.495, 0.4859, 0.6629], ["Zn", 0.4762, 0.1463, 0.8095], ["Zr", 0.5916, 0.4108, 0.8589], ["O", 0.3638, 0.7906, 0.835], ["O", 0.516, 0.003, 0.9605], ["Zr", 0.9241, 0.4343, 0.8207], ["O", 0.3322, 0.1768, 0.6619], ["O", 0.4863, 0.648, 0.9102], ["O", 0.6032, 0.6954, 0.7112], ["O", 0.239, 0.4179, 0.7208], ["O", 0.9485, 0.9039, 0.7956], ["Zn", 0.1754, 0.0029, 0.9432], ["O", 0.6737, 0.2529, 0.7251], ["O", 0.2853, 0.1601, 0.7193], ["O", 0.5002, 0.4184, 0.7298], ["O", 0.159, 0.8425, 0.6652], ["Zr", 0.178, 0.6736, 0.9316], ["O", 0.8047, 0.3274, 0.9174], ["O", 0.1698, 0.8223, 0.9621], ["O", 0.1157, 0.53, 0.8443], ["O", 0.8811, 0.1873, 0.7678], ["Zr", 0.4282, 0.9508, 0.8702], ["O", 0.3427, 0.5019, 0.8496], ["O", 0.8868, 0.4489, 0.7745], ["Zn", 0.9839, 0.1938, 0.6818], ["O", 0.4943, 0.9901, 0.6615], ["Zn", 0.8327, 0.8328, 0.9384], ["Zr", 0.3015, 0.5607, 0.8087], ["O", 0.3985, 0.104, 0.8965], ["O", 0.9558, 0.3119, 0.7109], ["O", 0.5287, 0.9804, 0.7743], ["O", 0.1296, 0.8445, 0.7395], ["O", 0.6596, 0.8214, 0.9641], ["Zn", 0.8092, 0.9028, 0.6912], ["O", 0.9103, 0.9165, 0.8608], ["O", 0.736, 0.3794, 0.8399], ["O", 0.1604, 0.4792, 0.9117], ["O", 0.3948, 0.9294, 0.7136], ["O", 0.6689, 0.3443, 0.9633], ["Zr", 0.8047, 0.5189, 0.929], ["Zn", 0.7969, 0.7108, 0.8091], ["Zn", 0.1649, 0.7351, 0.8264], ["O", 0.4115, 0.2418, 0.8433], ["O", 0.0989, 0.3859, 0.7944], ["Zn", 0.3203, 0.0219, 0.6876], ["O", 0.1612, 0.3391, 0.9618], ["O", 0.3605, 0.4401, 0.7792], ["O", 0.7012, 0.61, 0.7708], ["O", 0.4097, 0.7227, 0.7386], ["O", 0.9239, 0.2565, 0.8414], ["O", 0.5401, 0.2957, 0.7799], ["Zr", 0.5001, 0.8184, 0.6964], ["O", 0.2067, 0.9316, 0.8494], ["Zr", 0.9789, 0.1478, 0.8014], ["Zr", 0.5615, 0.1859, 0.9281], ["Zr", 0.7045, 0.4263, 0.7518], ["O", 0.7583, 0.9256, 0.9113], ["Zr", 0.2359, 0.1275, 0.8731], ["O", 0.2073, 0.6707, 0.7858], ["O", 0.3045, 0.0295, 0.7831], ["O", 0.0085, 0.5166, 0.663], ["O", 0.8359, 0.1592, 0.9641], ["O", 0.3342, 0.6581, 0.9612], ["O", 0.7814, 0.9979, 0.8203], ["O", 0.2797, 0.3113, 0.8976], ["O", 0.341, 0.6722, 0.6638], ["Zr", 0.3376, 0.3377, 0.6934], ["Zn", 0.1386, 0.9632, 0.8087], ["O", 0.6536, 0.8336, 0.6609], ["Zr", 0.3451, 0.4646, 0.9312], ["Zn", 0.6474, 0.1413, 0.6859], ["Zr", 0.0111, 0.7289, 0.7017], ["O", 0.7992, 0.6816, 0.9043], ["O", 0.1272, 0.1443, 0.7719], ["Zn", 0.5306, 0.6651, 0.8661], ["O", 0.8314, 0.6618, 0.9636], ["O", 0.9993, 0.5002, 0.9614], ["Zn", 0.6747, 0.5883, 0.6882], ["O", 0.5903, 0.8706, 0.8636], ["O", 0.6083, 0.389, 0.9051], ["Zr", 0.0512, 0.4183, 0.7481], ["O", 0.5602, 0.0754, 0.8371], ["O", 0.4842, 0.4841, 0.9633], ["O", 0.9873, 0.0269, 0.6633], ["O", 0.6915, 0.993, 0.7104], ["Zr", 0.5599, 0.8585, 0.9278], ["O", 0.9988, 0.9852, 0.9622], ["O", 0.6685, 0.328, 0.6628], ["Zr", 0.8127, 0.0275, 0.8695], ["Zr", 0.9641, 0.2999, 0.9338], ["Zr", 0.3099, 0.8442, 0.7545], ["Zn", 0.8413, 0.3962, 0.6897], ["Zr", 0.131, 0.3655, 0.8667], ["O", 0.9758, 0.2001, 0.8964], ["Zr", 0.9675, 0.7779, 0.8756], ["O", 0.1047, 0.6021, 0.7222], ["O", 0.8147, 0.5459, 0.7131], ["O", 0.8191, 0.1753, 0.6601], ["Zr", 0.3408, 0.2456, 0.7617], ["O", 0.846, 0.6833, 0.6626], ["O", 0.1282, 0.1916, 0.8428], ["Zn", 0.0203, 0.9421, 0.7521], ["O", 0.1758, 0.3408, 0.6624], ["O", 0.6583, 0.6111, 0.8441], ["O", 0.3482, 0.8068, 0.9072], ["O", 0.0081, 0.6355, 0.906], ["Zn", 0.6978, 0.1024, 0.747], ["O", 0.9583, 0.6637, 0.8337], ["O", 0.924, 0.8534, 0.7152], ["Zn", 0.1739, 0.5237, 0.6878], ["O", 0.1066, 0.9543, 0.9027], ["O", 0.6032, 0.05, 0.9032], ["Zr", 0.5203, 0.6102, 0.7527]]}, "definitions": "The barrier for holes is the channel's valence edge less the insulator's, and that for electrons is the insulator's conduction edge less the channel's. By our own rule, the glass's valence edge passes over one filled level for every 20 anions, which in oxides usually puts it 0.2 to 0.7 eV under the highest, and with nitrogen can put it further. Its conduction edge passes over up to as many empty levels that are spread over fewer than ten atoms.", "run_times": ["r²SCAN and HSE06 on the channel's crystal (8 atoms): 8 s on 16 vCPUs (Intel Xeon).", "melt, quench and vibrations of the glass with PET-MAD, 6 runs (109 atoms): 2,096 to 2,521 s each on 4 vCPUs (AMD EPYC).", "r²SCAN relaxation of the glass in the DFT code, 6 runs (109 atoms): 171 to 1,187 s each on 16 vCPUs (AMD EPYC, Intel Xeon).", "levels of the glass in the DFT code, once with HSE06 and twice with dielectric-dependent PBE0, 6 runs (109 atoms): 314 to 492 s each on 16 vCPUs (AMD EPYC, Intel Xeon).", "melt and quench of the insulator on the channel with PET-MAD, 10 runs (284 atoms): 962 to 2,469 s each on 16 vCPUs (AMD EPYC).", "r²SCAN relaxation of the stack in the DFT code, 10 runs (380 atoms): 223 to 596 s each on 16 vCPUs (Intel Xeon)."]}